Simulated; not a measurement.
{"formula": "AgBi5Te8", "space_group": "F-43m", "property": "Bader charges", "method": {"name": "r²SCAN+rVV10, with Bader's analysis of the density", "program": "our DFT code", "known_error": "In our tests on over 100 crystals, our DFT code's and VASP's mean charges of an element differed by 0.01 e in the median, and by about 0.3 e at most, in perchlorates, where our DFT code's match a calculation with all the electrons."}, "notes": ["Sites are numbered by element in the order of the structure's list, and are given only where an element's atoms differ by 0.05 e or more.", "A Bader charge is not an oxidation state: in a salt it's usually smaller, and in an alloy it also counts how the atoms share the space.", "Our own script averages the atoms' charges, and gives any maximum of the density on a bond between two like atoms of a non-metal or metalloid to those atoms.", "The values leave out spin–orbit coupling.", "The remaining notes are on the crystal's structure and ground state.", "The ground state's two gaps alone don't show whether spin–orbit coupling has inverted the bands.", "r²SCAN+rVV10 puts Cu's and Ag's filled d levels too high, so such a compound's gap is typically 0.6 to 1.1 eV too narrow, and can close.", "With spin–orbit coupling a gap in r²SCAN+rVV10 is usually too narrow, unless the bands are inverted, so it needn't be nearer the real one than the gap without."], "values": {"mean_charges_e": {"Ag": 0.22, "Bi": 0.83, "Te": -0.55}, "charges_of_unlike_sites_e": {"Bi1": 0.78, "Bi2": 0.85}, "mean_basin_volumes_Å3": {"Ag": 27.1, "Bi": 28.4, "Te": 44.5}}, "structure": {"cell": {"a": 12.811}, "sites": [["Ag", "4a", 0, 0, 0], ["Bi", "4c", 0.25, 0.25, 0.25], ["Bi", "16e", 0.6308, 0.6308, 0.6308], ["Te", "16e", 0.3843, 0.3843, 0.3843], ["Te", "16e", 0.8728, 0.8728, 0.8728]], "relaxed_in": "r²SCAN+rVV10", "starting_structure": "a calculated one from the Alexandria database"}, "ground_state": {"method": "r²SCAN+rVV10", "program": "our DFT code", "energy_above_hull_meV_per_atom": 90, "magnetic_order": "none"}, "run_times": {"this_property": ["Our DFT code, r²SCAN+rVV10 single point with Bader charges (14 atoms, 4×4×4 k-mesh): 41 s on 4 vCPUs (AMD EPYC)."]}}